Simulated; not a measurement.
{"material": "amorphous Nb₂O₅", "defect": "S in place of O", "method": "These results are calculated by density functional theory, in the hybrid HSE06 unless a key names another functional. The film is modelled by 6 periodic cells, with no surface, which were chosen from 8 for a low energy and a wide gap. First the learned potential PET-MAD-S 1.6 quenched them from the melt at about 60 K/ps, with springs to keep hot anions from pairing. r²SCAN then aged each by keeping whichever of over 100 local disturbances lowered it, and r²SCAN+rVV10 relaxed it to zero stress. Plain r²SCAN then relaxed its atoms once more. Each site is a random O atom of a cell. The film only relaxes about the defect, and isn't melted or annealed with it, so an impurity that was there during growth may be bonded otherwise. Our plane-wave PAW DFT code relaxed each charge at fixed volume and spin, first in r²SCAN (500 eV) from distorted starts and from the neighbouring charges' structures, and then in HSE06 (450 eV) from the best of those, at Γ. Spin–orbit coupling and zero-point motion are left out. Charged cells have Kumagai and Oba's correction, and vertical levels that of Gake et al., both in our own code, with the film's dielectric constants from perturbation theory in r²SCAN, at Γ in one to three of its cells.", "known_error": "In our tests, mostly on vacancies, H and main-group guests in oxides and nitrides, a site's thermodynamic level in HSE06 moved by 0.05 eV in VASP at the same structures (root mean square), by 0.2 in a cell four times as large, and by 0.2 with 60% more starts, which moved a mean of six sites by 0.1. Most hardly moved, and a few by 1 eV or more. Those starts moved HSE06's vertical levels by 0.4 eV, and formation energies in both HSE06 and r²SCAN by 0.2, apart from two sites in Si₃N₄. Where we compared them, HSE06's gaps of such cells lay from about 1.5 eV under measured ones (SiO₂ and AlN) to about 1 over (Nb₂O₅), so whether a level near an edge is in a real film's gap isn't settled.", "check_against_measurements": "In HSE06, eleven vertical levels in amorphous oxides were 0.9 eV from measured absorption, photoemission and detrapping energies (root mean square), which misses our bar of 0.6, though an absorption also has the attraction that these leave out. The error in a change was 1.2 eV, against 2.1 for predicting none. HSE06's thermodynamic levels in two silicate glasses failed against redox potentials in melts: under 80% of pairs were in order, and changes were worse than predicting none. A melt compensates each charge and these cells don't, and the errors follow the defect's charge, by about 1 eV for each unit.", "warnings": ["Some of these results are doubtful; see the notes after them."], "definitions": "A level is the Fermi level at which two relaxed charges are equal in energy, whatever barrier lies between them. A vertical level keeps the atoms of its first charge, and has no attraction between electron and hole. Each method's edges are its own highest filled and lowest empty levels of the same cell with nothing added. They can be tail states, and they and the film's own traps can lie on the miscoordinated atoms that a fast quench leaves. U is the level at which a charge gains an electron less that at which it loses one. It is given only at sites where every carrier is on or beside the defect, so its mean needn't be the difference of the mean levels. A carrier counts as spread if under about half of it lies in a sphere of 15 atoms' volume. So small a cell can't hold a shallow, hydrogen-like state. A state with no unpaired electron is spin-restricted. Each method has its own state of each charge, which is the lowest that it found, except that one with a spread carrier has to be 0.7 eV lower to count, and one with a carrier trapped elsewhere 0.5 eV. Charges that weren't tried can be lower, as the film itself can trap further carriers. A bond is any contact within 0.45 Å of the covalent radii's sum that no third atom bridges at over 80°. Formation energies have the Fermi level at the method's own valence edge, and exchange atoms with orthorhombic S₈ and O₂ molecules. They leave out what the glass itself gained, where undoing the defect shows a gain. An atom's spin or share is that in its Voronoi cell.", "charges_tried": ["+2", "+1", "0", "−1"], "site": "4 of 6", "place_angstrom": [5.87, 1.33, 8.02], "bonds_of_the_O_that_was_there_in_r2scan": "Nb at 1.91, Nb at 1.93 Å", "the_host_cells_atoms_by_number_of_bonds_in_r2scan": {"Nb": {"5": 10, "6": 20}, "O": {"2": 56, "3": 18, "4": 1}}, "structure_before_relaxing_made_from_the_r2scan_host": {"lattice_angstrom": [[11.146, -0.055, -0.08], [-0.055, 11.798, -0.099], [-0.082, -0.099, 11.873]], "positions_angstrom": {"Nb1": [10.47, 2.58, 9.52], "Nb2": [3.68, 3.13, -0.03], "Nb3": [6.65, 0.6, 6.44], "Nb4": [0.26, 9.41, 7.47], "Nb5": [9.34, 5.57, 2.59], "Nb6": [10.39, 7.79, 9.98], "Nb7": [5.37, 7.51, 9.48], "Nb8": [9.34, 8.76, 0.7], "Nb9": [3.93, 10.33, 2.14], "Nb10": [6.55, 10.57, 11.23], "Nb11": [3.1, 10.38, 9.17], "Nb12": [10.72, 11.57, 2.55], "Nb13": [5.12, 1.11, 9.78], "Nb14": [1.64, 2.27, 4.47], "Nb15": [2.14, 8.48, 4.59], "Nb16": [8.11, 5.39, 8.42], "Nb17": [1.86, 1.75, 8.07], "Nb18": [5.87, 4.78, 1.79], "Nb19": [5.63, 8.73, 5.91], "Nb20": [1.47, 5.82, 3.43], "Nb21": [4.78, 4.15, 8.22], "Nb22": [3.64, 6.84, 0.79], "Nb23": [1.7, 0.52, 11.79], "Nb24": [6.46, 5.13, 5.18], "Nb25": [0.69, 5.01, 11.75], "Nb26": [6.64, 7.96, 3.22], "Nb27": [9.17, 11.28, 8.78], "Nb28": [8.69, 2.43, 3.81], "Nb29": [9.97, 0.53, 5.99], "Nb30": [5.19, 1.92, 3.35], "O31": [2.79, 11.34, 1.15], "O32": [0.78, 3.27, 8.57], "O33": [10.88, 1.05, 7.68], "O34": [3.73, 1.15, 11.25], "O35": [7.71, 8.61, 1.93], "O36": [5.5, 10.5, 0.78], "O37": [5.22, 9.15, 3.36], "O38": [7.05, 2.05, 2.93], "O39": [9.3, 6.78, 8.54], "O40": [10.98, 8.51, 11.62], "O41": [3.54, 8.6, 1.35], "O42": [7.61, 10.67, 9.28], "O43": [3.34, 0.56, 8.66], "O44": [4.88, 2.85, 1.57], "O45": [8.71, 8.02, 10.79], "O46": [10.67, 11.26, 4.52], "O47": [3.74, 8.68, 8.97], "O48": [4.46, 7.05, 11.06], "O49": [5.46, 6.65, 2.04], "O50": [0.68, 8.82, 5.71], "O51": [0.25, 0.19, 0.81], "O52": [9.5, 3.63, 2.65], "O53": [5.95, 8.1, 7.56], "O54": [1.2, 4.05, 4.24], "O55": [2.27, 4.12, 11.06], "O56": [7.53, 4.72, 1.22], "O57": [9.52, 0.96, 10.0], "O58": [4.6, 4.92, 0.31], "O59": [10.79, 3.33, 11.17], "O60": [5.64, 4.2, 3.63], "O61": [5.65, 6.83, 4.95], "O62": [2.4, 6.55, 4.9], "O63": [10.42, 2.09, 4.99], "O64": [6.57, 4.01, 8.55], "O65": [7.74, 6.12, 3.52], "O66": [3.76, 8.74, 5.72], "O67": [7.66, 5.62, 6.64], "O68": [9.22, 3.83, 8.86], "O69": [1.75, 1.43, 6.16], "O70": [8.4, 0.6, 7.42], "O71": [2.17, 2.29, 0.83], "O72": [9.35, 0.8, 2.59], "O73": [4.86, 10.95, 9.82], "O74": [3.19, 3.01, 7.8], "O75": [5.92, 10.69, 6.22], "O76": [4.64, 3.03, 10.05], "O77": [1.69, 10.52, 7.75], "O78": [6.51, 0.75, 10.94], "O79": [1.98, 6.66, 0.03], "O80": [2.07, 10.57, 10.63], "O81": [9.48, 6.91, 1.29], "O82": [2.92, 5.59, 2.27], "O83": [1.12, 1.07, 3.18], "O84": [2.67, 10.02, 3.59], "O85": [4.35, 5.82, 8.65], "O86": [4.84, 0.18, 3.02], "O87": [6.87, 6.36, 9.53], "O88": [1.31, 7.75, 3.05], "O89": [8.31, 10.37, 0.1], "O90": [0.3, 5.17, 1.65], "O91": [8.21, 0.77, 5.09], "O92": [1.15, 1.26, 10.05], "O93": [5.22, 4.37, 6.32], "O94": [7.29, 8.69, 4.86], "O95": [10.28, 9.82, 2.03], "O96": [6.2, 8.87, 10.42], "O97": [3.42, 2.43, 4.03], "O98": [10.58, 6.01, 3.82], "O99": [10.81, 5.98, 10.52], "O100": [10.35, 9.77, 9.21], "O101": [9.87, 10.46, 6.92], "O102": [5.71, 1.64, 5.25], "O103": [7.9, 3.68, 4.92], "O104": [0.57, 7.92, 8.5], "S105": [5.87, 1.33, 8.02]}}, "gap_in_hse06_ev": 4.3, "gap_in_r2scan_ev": 3.21, "levels": [{"charges": "+2/+1", "above_valence_edge_in_hse06_ev": 3.6, "below_conduction_edge_in_hse06_ev": 0.7, "above_valence_edge_in_r2scan_ev": 2.83, "notes_on_hse06": ["Here the spin changes on the atoms beside the S, and hardly on the S itself."]}, {"charges": "+1/0", "above_valence_edge_in_hse06_ev": 1.81, "below_conduction_edge_in_hse06_ev": 2.49, "above_valence_edge_in_r2scan_ev": 1.12, "notes_on_hse06": ["Here the spin changes on the atoms beside the S, and hardly on the S itself."]}, {"charges": "0/−1", "above_valence_edge_in_hse06_ev": 3.71, "below_conduction_edge_in_hse06_ev": 0.59, "above_valence_edge_in_r2scan_ev": 3.06, "notes_on_hse06": ["Here the spin changes on the atoms beside the S, and hardly on the S itself."]}, {"charges": "+2/0", "above_valence_edge_in_hse06_ev": 2.71, "below_conduction_edge_in_hse06_ev": 1.59, "above_valence_edge_in_r2scan_ev": 1.97}], "vertical_levels": [{"from_charge": "+1", "to_charge": "+2", "above_valence_edge_in_hse06_ev": 2.56, "below_conduction_edge_in_hse06_ev": 1.74}, {"from_charge": "0", "to_charge": "+1", "above_valence_edge_in_hse06_ev": 0.58, "below_conduction_edge_in_hse06_ev": 3.72}, {"from_charge": "−1", "to_charge": "0", "above_valence_edge_in_hse06_ev": 2.9, "below_conduction_edge_in_hse06_ev": 1.4}], "u_by_charge_in_hse06_ev": {"+1": -1.79, "0": 1.9}, "states_in_hse06": [{"charge": "+2", "unpaired_electrons": 0, "carriers": "on or beside the defect", "lowest_of_the_charges_tried_at_fermi_levels": "below 2.71 eV", "formation_energy_in_r2scan_ev": -0.41, "correction_included_in_hse06_ev": 0.17, "bonds_of_the_added_S": "O at 1.66, Nb at 2.53 Å", "new_bonds_between_anions": ["O64–S105 at 1.66 Å"], "unpaired_electrons_tried_in_either_method": [0, 2], "starts": {"HSE06": 2, "r²SCAN": 17}, "largest_force_ev_per_angstrom": 0.029, "relaxed_positions_of_atoms_that_moved_over_0.15_angstrom": {"Nb1": [10.39, 2.63, 9.24], "Nb3": [6.56, -0.28, 6.16], "Nb4": [0.42, 9.53, 7.62], "Nb5": [9.24, 5.39, 2.38], "Nb6": [10.48, 7.99, 10.12], "Nb8": [9.28, 8.69, 0.86], "Nb9": [3.82, 10.27, 2.06], "Nb11": [3.45, 10.52, 8.95], "Nb12": [10.83, 11.58, 2.4], "Nb13": [5.27, 1.21, 10.01], "Nb14": [1.49, 2.23, 4.52], "Nb15": [1.98, 8.42, 4.59], "Nb16": [8.3, 5.69, 8.44], "Nb17": [2.09, 1.82, 8.07], "Nb18": [5.86, 4.66, 1.97], "Nb19": [5.41, 8.72, 6.1], "Nb20": [1.27, 5.82, 3.4], "Nb22": [3.5, 6.77, 0.74], "Nb24": [6.8, 5.01, 5.18], "Nb25": [0.58, 5.01, 11.63], "Nb26": [6.43, 7.82, 3.15], "Nb28": [8.65, 2.23, 3.73], "Nb29": [10.09, 0.45, 5.84], "Nb30": [5.01, 1.83, 3.55], "O31": [2.65, 11.22, 1.08], "O32": [0.76, 3.18, 8.35], "O33": [10.09, 1.25, 7.63], "O34": [3.88, 1.2, 11.34], "O35": [7.97, 8.44, 2.42], "O36": [5.3, 10.45, 0.73], "O37": [5.29, 9.19, 3.22], "O38": [6.96, 1.98, 3.09], "O39": [9.38, 7.11, 8.51], "O40": [10.99, 8.53, 11.79], "O42": [7.93, 10.71, 9.81], "O43": [3.69, 0.79, 8.62], "O44": [4.79, 2.88, 1.74], "O45": [8.78, 8.18, 10.88], "O46": [10.89, 11.27, 4.37], "O47": [3.89, 8.76, 8.96], "O50": [0.69, 8.84, 5.86], "O52": [9.38, 3.46, 2.59], "O53": [5.93, 7.96, 7.61], "O54": [1.18, 3.98, 4.11], "O56": [7.4, 4.48, 1.17], "O58": [4.54, 4.93, 0.52], "O59": [10.86, 3.37, 10.89], "O60": [5.59, 4.12, 3.83], "O61": [6.2, 7.17, 4.97], "O62": [2.18, 6.47, 4.87], "O64": [6.65, 3.96, 8.71], "O65": [7.56, 5.78, 3.38], "O66": [3.67, 8.41, 5.66], "O67": [7.86, 5.68, 6.65], "O68": [9.28, 4.06, 8.79], "O69": [1.48, 1.36, 6.33], "O70": [7.65, -0.06, 7.62], "O73": [5.2, 11.08, 9.67], "O74": [3.26, 3.19, 7.7], "O75": [5.04, 10.56, 6.84], "O77": [1.87, 10.65, 7.72], "O78": [6.53, 0.75, 11.28], "O80": [2.47, 10.75, 10.42], "O81": [9.28, 6.76, 1.14], "O82": [2.72, 5.68, 2.25], "O86": [4.6, 0.22, 2.92], "O88": [1.04, 7.74, 3.12], "O89": [8.09, 10.19, 0.53], "O90": [0.12, 5.11, 1.51], "O91": [8.37, 0.58, 5.15], "O92": [1.31, 1.22, 9.84], "O93": [5.43, 4.59, 6.43], "O94": [6.86, 9.87, 5.3], "O97": [3.36, 2.32, 4.39], "O98": [10.37, 5.86, 3.69], "O100": [10.41, 9.92, 9.22], "O101": [10.06, 10.62, 6.93], "O102": [5.7, 1.12, 5.25], "O104": [0.75, 8.12, 8.71], "S105": [6.84, 2.34, 8.38]}}, {"charge": "+1", "unpaired_electrons": 1, "carriers": "on or beside the defect", "formation_energy_in_r2scan_ev": 2.42, "correction_included_in_hse06_ev": 0.07, "bonds_of_the_added_S": "O at 1.70, Nb at 2.45 Å", "new_bonds_between_anions": ["O64–S105 at 1.70 Å"], "atoms_with_most_spin": [{"atom": "Nb13", "spin": 0.66, "from_the_added_atom_angstrom": 2.5, "bonds": "O at 1.86, O at 2.04, O at 2.05, O at 2.05, O at 2.23, S at 2.45 Å"}], "unpaired_electrons_tried_in_either_method": [1], "starts": {"HSE06": 3, "r²SCAN": 23}, "largest_force_ev_per_angstrom": 0.031, "relaxed_positions_of_atoms_that_moved_over_0.15_angstrom": {"Nb1": [10.41, 2.62, 9.22], "Nb3": [6.56, -0.28, 6.16], "Nb4": [0.47, 9.55, 7.64], "Nb5": [9.23, 5.4, 2.39], "Nb6": [10.5, 7.97, 10.12], "Nb8": [9.26, 8.71, 0.85], "Nb9": [3.81, 10.26, 2.04], "Nb11": [3.51, 10.56, 9.0], "Nb12": [10.81, 11.59, 2.37], "Nb13": [5.35, 1.33, 10.02], "Nb14": [1.47, 2.24, 4.53], "Nb15": [1.98, 8.43, 4.6], "Nb16": [8.32, 5.68, 8.42], "Nb17": [2.13, 1.84, 8.06], "Nb18": [5.84, 4.65, 1.96], "Nb19": [5.41, 8.72, 6.1], "Nb20": [1.26, 5.82, 3.39], "Nb22": [3.5, 6.76, 0.72], "Nb23": [1.77, 0.53, 11.62], "Nb24": [6.77, 5.02, 5.2], "Nb25": [0.58, 4.98, 11.63], "Nb26": [6.43, 7.8, 3.14], "Nb28": [8.63, 2.24, 3.73], "Nb29": [10.04, 0.42, 5.82], "Nb30": [5.0, 1.82, 3.56], "O31": [2.66, 11.21, 1.07], "O32": [0.78, 3.19, 8.35], "O33": [10.09, 1.25, 7.62], "O35": [7.93, 8.46, 2.4], "O36": [5.32, 10.45, 0.76], "O38": [6.95, 1.99, 3.08], "O39": [9.41, 7.09, 8.5], "O40": [10.99, 8.54, 11.79], "O41": [3.45, 8.48, 1.39], "O42": [7.91, 10.74, 9.79], "O43": [3.69, 0.82, 8.63], "O44": [4.77, 2.86, 1.74], "O45": [8.79, 8.18, 10.87], "O46": [10.85, 11.26, 4.37], "O47": [3.93, 8.78, 8.98], "O50": [0.71, 8.84, 5.88], "O52": [9.37, 3.47, 2.6], "O56": [7.39, 4.48, 1.17], "O58": [4.52, 4.91, 0.52], "O59": [10.83, 3.38, 10.89], "O60": [5.58, 4.14, 3.82], "O61": [6.19, 7.16, 4.97], "O62": [2.18, 6.47, 4.86], "O64": [6.69, 3.98, 8.69], "O65": [7.57, 5.8, 3.38], "O66": [3.66, 8.41, 5.68], "O67": [7.88, 5.69, 6.63], "O68": [9.3, 4.05, 8.75], "O69": [1.53, 1.38, 6.33], "O70": [7.73, -0.11, 7.55], "O73": [5.17, 11.09, 9.77], "O74": [3.28, 3.23, 7.68], "O75": [5.05, 10.56, 6.86], "O76": [4.6, 3.23, 10.12], "O77": [1.91, 10.65, 7.73], "O78": [6.56, 0.79, 11.34], "O80": [2.41, 10.75, 10.41], "O81": [9.27, 6.77, 1.15], "O82": [2.71, 5.68, 2.24], "O86": [4.58, 0.21, 2.94], "O88": [1.02, 7.74, 3.13], "O89": [8.11, 10.21, 0.49], "O90": [0.12, 5.12, 1.51], "O91": [8.33, 0.58, 5.1], "O92": [1.28, 1.24, 9.84], "O93": [5.44, 4.6, 6.44], "O94": [6.85, 9.87, 5.28], "O97": [3.35, 2.33, 4.36], "O98": [10.36, 5.87, 3.69], "O100": [10.42, 9.92, 9.22], "O101": [10.11, 10.62, 6.93], "O102": [5.68, 1.13, 5.25], "O104": [0.77, 8.13, 8.74], "S105": [6.79, 2.33, 8.3]}}, {"charge": "0", "unpaired_electrons": 0, "lowest_of_the_charges_tried_at_fermi_levels": "above 2.71 eV and below 3.71 eV", "formation_energy_in_r2scan_ev": 3.54, "bonds_of_the_added_S": "Nb at 2.31, Nb at 2.57, Nb at 2.89 Å", "other_minima": [{"uncorrected_energy_over_this_in_hse06_ev": 2.04, "unpaired_electrons": 0}], "unpaired_electrons_tried_in_either_method": [0, 2], "starts": {"HSE06": 3, "r²SCAN": 16}, "largest_force_ev_per_angstrom": 0.037, "relaxed_positions_of_atoms_that_moved_over_0.15_angstrom": {"Nb1": [10.47, 2.59, 9.24], "Nb3": [6.53, -0.18, 6.23], "Nb4": [0.56, 9.45, 7.57], "Nb6": [10.58, 7.94, 10.1], "Nb7": [5.56, 7.56, 9.56], "Nb9": [3.82, 10.17, 1.95], "Nb11": [3.44, 10.46, 9.01], "Nb12": [10.64, 11.64, 2.38], "Nb13": [5.31, 1.19, 9.92], "Nb14": [1.33, 2.21, 4.56], "Nb16": [8.4, 5.66, 8.43], "Nb17": [2.21, 1.94, 8.07], "Nb18": [5.81, 4.53, 1.92], "Nb19": [5.44, 8.79, 6.08], "Nb21": [5.11, 4.21, 8.39], "Nb22": [3.61, 6.69, 0.65], "Nb23": [1.71, 0.49, 11.62], "Nb24": [6.76, 5.16, 5.26], "Nb25": [0.61, 4.93, 11.64], "Nb26": [6.44, 7.76, 3.07], "Nb27": [9.29, 11.38, 8.74], "Nb28": [8.49, 2.34, 3.74], "Nb29": [9.82, 0.4, 5.88], "Nb30": [4.87, 1.72, 3.52], "O31": [2.66, 11.14, 0.98], "O32": [0.83, 3.23, 8.38], "O33": [10.07, 1.32, 7.64], "O35": [7.82, 8.52, 2.19], "O37": [5.22, 9.08, 3.19], "O38": [6.79, 2.28, 3.03], "O39": [9.56, 7.06, 8.53], "O40": [11.06, 8.52, 11.79], "O41": [3.45, 8.42, 1.32], "O42": [7.85, 10.84, 9.59], "O43": [3.6, 0.71, 8.64], "O44": [4.68, 2.81, 1.74], "O45": [8.86, 8.2, 10.86], "O46": [10.51, 11.26, 4.35], "O47": [3.96, 8.73, 9.04], "O48": [4.69, 7.02, 11.14], "O50": [0.71, 8.7, 5.83], "O56": [7.45, 4.59, 1.33], "O57": [9.68, 0.98, 10.03], "O59": [10.82, 3.35, 10.95], "O60": [5.58, 4.53, 3.8], "O61": [6.15, 7.21, 4.97], "O64": [6.84, 4.33, 8.81], "O66": [3.67, 8.52, 5.7], "O67": [7.96, 5.8, 6.66], "O68": [9.41, 4.03, 8.74], "O69": [1.63, 1.45, 6.33], "O70": [8.24, -0.4, 7.12], "O72": [9.22, 0.85, 2.51], "O73": [5.08, 11.06, 9.84], "O74": [3.42, 3.21, 7.77], "O75": [5.13, 10.59, 6.99], "O77": [2.08, 10.44, 7.57], "O78": [6.55, 0.82, 11.23], "O79": [2.05, 6.55, -0.23], "O80": [2.27, 10.69, 10.35], "O84": [2.66, 9.87, 3.55], "O85": [4.57, 5.85, 8.81], "O86": [4.55, 0.12, 2.87], "O87": [7.16, 6.61, 9.54], "O88": [1.14, 7.68, 3.07], "O89": [8.24, 10.34, 0.39], "O92": [1.26, 1.28, 9.88], "O93": [5.53, 4.59, 6.48], "O94": [6.72, 9.98, 5.21], "O96": [6.31, 8.96, 10.5], "O97": [3.26, 2.28, 4.24], "O98": [10.57, 5.87, 3.76], "O101": [10.48, 10.75, 6.95], "O102": [5.57, 1.04, 5.16], "O104": [0.89, 8.1, 8.8], "S105": [6.47, 1.69, 7.99]}}, {"charge": "−1", "unpaired_electrons": 1, "carriers": "on or beside the defect", "lowest_of_the_charges_tried_at_fermi_levels": "above 3.71 eV", "formation_energy_in_r2scan_ev": 6.6, "correction_included_in_hse06_ev": -0.05, "bonds_of_the_added_S": "Nb at 2.29, Nb at 2.43 Å", "atoms_with_most_spin": [{"atom": "Nb13", "spin": 0.66, "from_the_added_atom_angstrom": 2.4, "bonds": "O at 1.84, O at 2.02, O at 2.02, O at 2.04, O at 2.24, S at 2.43 Å"}], "other_minima": [{"uncorrected_energy_over_this_in_hse06_ev": 0.16, "unpaired_electrons": 1}, {"uncorrected_energy_over_this_in_hse06_ev": 0.2, "unpaired_electrons": 1, "carriers": "some trapped elsewhere in the film"}], "unpaired_electrons_tried_in_either_method": [1], "starts": {"HSE06": 3, "r²SCAN": 12}, "largest_force_ev_per_angstrom": 0.035, "relaxed_positions_of_atoms_that_moved_over_0.15_angstrom": {"Nb1": [10.42, 2.59, 9.25], "Nb3": [6.64, 0.29, 6.29], "Nb4": [0.62, 9.48, 7.59], "Nb6": [10.55, 7.89, 10.03], "Nb7": [5.51, 7.57, 9.6], "Nb11": [3.39, 10.47, 9.22], "Nb13": [5.29, 1.22, 10.04], "Nb16": [8.3, 5.62, 8.37], "Nb17": [2.18, 1.88, 8.09], "Nb19": [5.54, 8.62, 5.97], "Nb21": [5.0, 4.24, 8.42], "Nb27": [9.27, 11.37, 8.68], "Nb29": [9.85, 0.39, 5.87], "O32": [0.78, 3.18, 8.38], "O33": [9.96, 1.37, 7.62], "O35": [7.8, 8.53, 2.05], "O39": [9.51, 6.98, 8.47], "O42": [7.83, 10.84, 9.52], "O43": [3.6, 0.67, 8.68], "O44": [4.75, 2.89, 1.68], "O45": [8.84, 8.13, 10.82], "O46": [10.54, 11.19, 4.38], "O47": [3.93, 8.75, 9.11], "O48": [4.67, 7.06, 11.18], "O50": [0.72, 8.76, 5.85], "O57": [9.7, 0.95, 10.02], "O59": [10.79, 3.36, 10.94], "O62": [2.27, 6.46, 4.88], "O63": [10.32, 2.01, 4.9], "O64": [6.74, 4.33, 8.81], "O66": [3.71, 8.51, 5.66], "O67": [7.8, 5.71, 6.61], "O68": [9.32, 4.02, 8.75], "O69": [1.61, 1.45, 6.32], "O70": [8.34, -0.53, 7.0], "O73": [5.09, 11.01, 9.86], "O74": [3.35, 3.18, 7.78], "O75": [5.56, 10.56, 6.32], "O77": [2.17, 10.41, 7.66], "O78": [6.59, 0.8, 11.27], "O79": [2.05, 6.58, -0.11], "O80": [2.19, 10.66, 10.54], "O85": [4.49, 5.89, 8.78], "O87": [7.1, 6.59, 9.51], "O89": [8.31, 10.34, 0.31], "O92": [1.28, 1.26, 9.9], "O93": [5.41, 4.39, 6.47], "O94": [7.16, 8.76, 4.91], "O96": [6.34, 8.95, 10.47], "O97": [3.35, 2.33, 4.19], "O101": [10.68, 10.91, 7.0], "O102": [5.61, 1.38, 5.21], "O104": [0.89, 8.08, 8.77], "S105": [6.63, 1.72, 8.07]}}], "notes_on_the_results": {"warnings": ["A later check found that this learned potential's quench tends to leave Nb₂O₅ too open. We haven't tested how that affects the defects."]}}